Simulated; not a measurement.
{"what": "The passage of one Ga atom through monolayer 1H-MoTe₂ with one Mo vacancy.", "series": ["Metals through monolayer 1H-MoTe₂ with one Mo vacancy (the metal changes)", "Ga through openings in monolayer 1H-MoTe₂ (the opening changes)", "Ga through sheets with one metal vacancy (the sheet changes)"], "method": "Plane-wave PAW DFT in our DFT code, with a smooth cutoff about 450 eV, Gaussian smearing of 0.01 eV, a dipole correction and a search for lower electronic states at each minimum and top. Structures, and every value that names no other method, are from r²SCAN+rVV10 on Γ alone, at its own lattice constant. The values of HSE06+rVV10, rev-vdW-DF2, RPBE are single points at those structures, and not their own minima or saddles. HSE06's rVV10 has our DFT code's own fitted damping. RPBE has no dispersion. Each value under energies includes the change that r²SCAN+rVV10 gave on a Γ-centred 3×3 k-mesh. The periodic cell is neutral, with one guest, and the sheet free-standing, with no substrate, metal film or field. Energies are static, with no zero-point or thermal terms, and with collinear spin and no spin–orbit coupling.", "search": "The learned potential PET-MAD-S 1.6 proposed the structures: it dropped the atom on up to ten spots of each face (or of one, where they're alike) and put it at 16 random places in the sheet, all within 2.6 Å of the defect's middle, and relaxed 4 ways through, of which 1 had its minima relaxed in DFT. The minima and tops given here were then relaxed in r²SCAN+rVV10, with every atom free and the cell fixed, the tops by a climbing elastic band. The atom was also dropped into the widest channel in r²SCAN+rVV10 itself. The path is the lowest over all those hops, which may be joined through copies by symmetry. Hops that looked far lower than the highest weren't climbed. No path was tried on which the atom stays behind in place of one of the sheet's, so a lower route may exist. The landings and the path were chosen on the coarser k-mesh. In choosing the deepest minimum, one more within 0.15 eV of the lowest was also compared on the finer one.", "lab_check": "The barriers are unchecked, as we found no measured one for a metal's passage through a known opening. Against related measurements, mostly on supported sheets or bulk crystals, r²SCAN+rVV10 missed two of our marks. Taking a top under the free atom's energy plus 0.3 eV as passable, it gave 4 of 5 reported outcomes (3 of them inferred with DFT's help), but not the only one that was blocked, Au at bilayer silica. For K on graphene it gave a binding 46% (0.46 eV) stronger, and a height just over 7% lower, than those on graphite, against marks of 25% and 7%. It met our marks on 6 bond lengths in graphene's holes (1.2% off on average; 4 are EXAFS fits of N-doped carbon powders) and on adatoms' sites and magnetism (5 of 6 right, but not Co's site).", "known_errors": "The search can miss a lower path or minimum. A second one, with other random starts and twice the effort, moved 5 of 58 random cases' barriers by over 0.1 eV: one down by 0.4 eV (53%), and four up by 8 to 14%. Another learned potential led DFT to a barrier over 0.1 eV lower in 2 of 27 (by 4 to 5%), and to such a deeper minimum in 1 of 28 (by 7% of its binding). Cells about twice as large moved 10 barriers by 0.05 eV on average (1.5% of their mean, but 45% of the smallest), and their binding energies by up to 7%, though the cases that depend most on the k-mesh weren't among them. In 4 cases VASP, on the same structures, differed by up to 0.02 eV in the barrier (at most 8%) and up to 0.13 eV in the binding energy (29% of that one).", "definitions": "A minimum counts if the guest has pulled none of the sheet's atoms from its place and lies within 3.4 Å of the defect's axis, or else only where no other was found. A landing is the lowest such one that an atom dropped from that side relaxed into, which can lie within the sheet, or at which the proposed paths stopped at over 2.3 Å from the middle on that side, if the way from there has the same top. A barrier is the path's top over that landing, so it leaves out the energy to get away again afterwards. The binding energy is the free atom's and the empty sheet's, less that of the deepest minimum that counts, which needn't lie on the path. A height is over the sheet's middle plane, as that lies about the atom. The solid metal is α-Ga.", "empty_sheet": {"cell": "Te42Mo20", "unstrained_lattice_constant_A": 3.54, "faces_are_alike": true, "widest_straight_channel_radius_to_the_nuclei_A": 2.06, "cell_moment_muB": {"r²SCAN+rVV10": 4.0, "HSE06+rVV10": 4.0, "rev-vdW-DF2": 4.0, "RPBE": 4.0}, "highest_filled_and_lowest_empty_level_from_the_upper_vacuum_eV": {"r²SCAN+rVV10": [-4.87, -4.43], "HSE06+rVV10": [-5.09, -4.28]}, "about": "This is the lowest form that was found from starts near the plain cut. One whose atoms have hopped to other sites could be lower.", "largest_move_as_the_opening_relaxed_A": 0.32}, "free_atom_moment_muB": {"r²SCAN+rVV10": 1.0, "HSE06+rVV10": 1.0, "rev-vdW-DF2": 1.0, "RPBE": 1.0}, "outcome": "A trap lies on the path, out of which the atom has to climb about 2.1 eV in r²SCAN+rVV10, more than the barrier from above. The highest hop stays outside the sheet, on one face, so the crossing itself is easier than the barrier. In r²SCAN+rVV10 the cell's moment is 3 μB at the upper landing and 5 at the top, so the barrier assumes that the spin changes freely on the way. In r²SCAN+rVV10 the opening holds the atom 2.6 eV more tightly than the perfect sheet does, so getting away costs more than passing.", "energies": {"barrier_from_above_eV": {"r²SCAN+rVV10": 0.31, "HSE06+rVV10": 0.3, "rev-vdW-DF2": 0.28, "RPBE": 0.26}, "binding_energy_eV": {"r²SCAN+rVV10": 4.02, "HSE06+rVV10": 4.32, "rev-vdW-DF2": 3.56, "RPBE": 3.02}, "top_over_the_free_atom_eV": {"r²SCAN+rVV10": -1.95, "HSE06+rVV10": -2.05, "rev-vdW-DF2": -1.9, "RPBE": -1.46}, "top_over_the_deepest_minimum_eV": {"r²SCAN+rVV10": 2.07, "HSE06+rVV10": 2.27, "rev-vdW-DF2": 1.67, "RPBE": 1.56}, "deepest_minimum_over_the_solid_metal_eV": {"r²SCAN+rVV10": -0.99}, "top_over_the_solid_metal_eV": {"r²SCAN+rVV10": 1.08}, "deepest_minimum_over_an_adatom_on_the_perfect_sheet_eV": {"r²SCAN+rVV10": -2.63, "HSE06+rVV10": -2.68, "rev-vdW-DF2": -2.33, "RPBE": -2.26}, "top_over_an_adatom_on_the_perfect_sheet_eV": {"r²SCAN+rVV10": -0.57, "HSE06+rVV10": -0.41, "rev-vdW-DF2": -0.66, "RPBE": -0.7}}, "agreement": {"barrier_from_above": "The 4 functionals span 0.05 eV (16% of r²SCAN+rVV10's value), and agree on the sign.", "binding_energy": "The 4 functionals span 1.30 eV (32% of r²SCAN+rVV10's value), and agree on the sign.", "top_over_the_free_atom": "The 4 functionals span 0.59 eV (30% of r²SCAN+rVV10's value), and agree on the sign."}, "landing_from_above": {"height_A": 3.68, "nearest_neighbours_A": {"Te": [2.83, 2.91, 2.96]}, "guest_hirshfeld_moment_muB": 0.07, "guest_bader_charge_e": 0.42, "largest_move_of_a_sheet_atom_A": 0.26, "cell_moment_muB": {"r²SCAN+rVV10": 5.0, "HSE06+rVV10": 1.0, "rev-vdW-DF2": 3.0, "RPBE": 3.0}, "highest_filled_and_lowest_empty_level_from_the_upper_vacuum_eV": {"r²SCAN+rVV10": [-4.61, -4.32], "HSE06+rVV10": [-4.8, -4.28]}}, "deepest_minimum": {"height_A": -0.34, "nearest_neighbours_A": {"Te": [2.66, 2.69, 2.69, 2.76, 2.76]}, "guest_hirshfeld_moment_muB": 0.0, "guest_bader_charge_e": 0.67, "largest_move_of_a_sheet_atom_A": 0.55, "cell_moment_muB": {"r²SCAN+rVV10": 1.0, "HSE06+rVV10": 3.0, "rev-vdW-DF2": 1.0, "RPBE": 1.0}, "about_the_moments": "On the finer k-mesh r²SCAN+rVV10 gives the cell 3.0 μB, so these moments, and the splitting of any levels, come partly from the coarser one.", "highest_filled_and_lowest_empty_level_from_the_upper_vacuum_eV": {"r²SCAN+rVV10": [-4.92, -4.55], "HSE06+rVV10": [-5.17, -4.39]}}, "top_of_the_path": {"height_A": 3.94, "nearest_neighbours_A": {"Te": [2.85, 3.02]}, "guest_hirshfeld_moment_muB": 0.07, "guest_bader_charge_e": 0.48, "largest_move_of_a_sheet_atom_A": 0.37, "cell_moment_muB": {"r²SCAN+rVV10": 5.0, "HSE06+rVV10": 3.0, "rev-vdW-DF2": 3.0, "RPBE": 5.0}, "highest_filled_and_lowest_empty_level_from_the_upper_vacuum_eV": {"r²SCAN+rVV10": [-4.61, -4.29], "HSE06+rVV10": [-4.95, -4.25]}, "energy_of_bending_the_sheet_alone_eV": 0.24}, "path": {"about": "From above to below, in r²SCAN+rVV10, without the finer mesh. Energies count from the landing from above, and the images' include the smearing's entropy.", "steps": [{"minimum_eV": 0.0, "height_A": 3.68, "nearest_neighbours_A": {"Te": [2.83, 2.91, 2.96]}}, {"hop": "climbed", "top_eV": 0.31, "images_height_A": [3.68, 3.91, 3.94, 3.86, 3.68, 3.32], "images_eV": [0.0, 0.19, 0.31, 0.28, 0.05, 0.01], "images_cell_moment_muB": [3.0, 3.0, 3.0, 3.0, 3.0, 1.0]}, {"minimum_eV": 0.01, "height_A": 3.32, "nearest_neighbours_A": {"Te": [2.74, 2.8, 2.8]}}, {"hop": "climbed", "top_eV": 0.16, "images_height_A": [3.32, 3.53, 3.14, 2.38, 1.62, 0.94, 0.56, 0.35, -0.0], "images_eV": [0.01, 0.08, 0.16, -0.47, -0.97, -1.42, -1.7, -1.77, -1.77], "images_cell_moment_muB": [1.0, 1.0, 1.0, 1.0, 1.0, 1.0, 1.0, 1.0, 1.0]}, {"minimum_eV": -1.77, "height_A": -0.0, "nearest_neighbours_A": {"Te": [2.79, 2.8, 2.8, 2.8, 2.81, 2.81]}}, {"hop": "climbed", "top_eV": 0.16, "images_height_A": [-0.0, -0.4, -0.71, -1.45, -2.34, -3.14, -3.54, -3.32], "images_eV": [-1.77, -1.76, -1.64, -1.07, -0.51, 0.16, 0.06, 0.01], "images_cell_moment_muB": [1.0, 1.0, 1.0, 1.0, 1.0, 1.0, 1.0, 1.0]}, {"minimum_eV": 0.01, "height_A": -3.32, "nearest_neighbours_A": {"Te": [2.74, 2.8, 2.8]}}, {"hop": "a copy of another by symmetry", "top_eV": 0.31, "images_height_A": [-3.32, -3.68, -3.86, -3.94, -3.91, -3.68], "images_eV": [0.01, 0.05, 0.28, 0.31, 0.19, 0.0], "images_cell_moment_muB": [1.0, 3.0, 3.0, 3.0, 3.0, 3.0]}, {"minimum_eV": 0.0, "height_A": -3.68, "nearest_neighbours_A": {"Te": [2.83, 2.91, 2.96]}}], "crosses_this_far_from_the_axis_A": 0.0}, "structures": {"about": "Cartesian positions in Å, from r²SCAN+rVV10, of the guest and of 24 of the sheet's atoms about its way.", "cell": [[15.928, 3.065, 0.0], [-10.619, 12.261, 0.0], [0.0, 0.0, 18.0]], "empty": ["Te 1.80 -1.00 1.67", "Te 1.80 -1.00 -1.67", "Mo -1.86 3.22 0.00", "Te 0.00 1.91 1.51", "Te 0.00 1.90 -1.51", "Te -1.76 5.14 1.86", "Te -1.76 5.14 -1.86", "Mo 3.71 -0.03 0.00", "Te 5.37 -1.05 1.85", "Te 5.37 -1.05 -1.85", "Mo 1.85 3.23 0.00", "Te 3.54 2.03 1.79", "Te 3.54 2.03 -1.79", "Te 1.76 5.15 1.86", "Te 1.76 5.15 -1.86", "Mo -1.83 -3.14 0.00", "Te 0.00 -4.06 1.80", "Te 0.00 -4.06 -1.80", "Mo -3.72 -0.03 0.00", "Te -1.80 -1.00 1.67", "Te -1.80 -1.00 -1.67", "Te -3.55 2.03 1.79", "Te -3.55 2.03 -1.79", "Mo 1.83 -3.14 0.00"], "landing_from_above": ["Ga 1.54 3.01 3.70", "Te 1.86 -1.08 1.84", "Te 1.66 -0.92 -1.53", "Mo -1.81 3.14 -0.03", "Te 0.01 1.85 1.61", "Te 0.02 2.06 -1.72", "Te -1.77 5.11 1.82", "Te -1.77 5.13 -1.84", "Mo 3.68 -0.09 0.02", "Te 5.37 -1.06 1.87", "Te 5.34 -1.05 -1.85", "Mo 1.78 3.22 0.07", "Te 3.56 2.02 1.78", "Te 3.50 2.04 -1.71", "Te 1.77 5.25 1.86", "Te 1.77 5.14 -1.82", "Mo -1.86 -3.17 -0.01", "Te -0.01 -4.07 1.79", "Te 0.01 -4.05 -1.80", "Mo -3.65 0.00 -0.03", "Te -1.79 -1.06 1.67", "Te -1.78 -1.03 -1.70", "Te -3.53 2.03 1.77", "Te -3.54 2.04 -1.82", "Mo 1.84 -3.13 0.02"], "deepest_minimum": ["Ga 0.00 -0.33 -0.40", "Te 1.80 -1.00 1.58", "Te 2.02 -1.15 -1.96", "Mo -1.82 3.20 0.12", "Te 0.00 2.25 1.94", "Te 0.00 2.06 -1.57", "Te -1.80 5.20 1.91", "Te -1.76 5.12 -1.77", "Mo 3.73 -0.02 -0.05", "Te 5.35 -1.04 1.83", "Te 5.41 -1.04 -1.87", "Mo 1.81 3.20 0.12", "Te 3.55 2.01 1.82", "Te 3.50 2.08 -1.75", "Te 1.80 5.21 1.90", "Te 1.76 5.14 -1.76", "Mo -1.89 -3.20 -0.09", "Te 0.01 -4.03 1.70", "Te 0.00 -4.09 -1.85", "Mo -3.73 -0.02 -0.04", "Te -1.80 -1.00 1.58", "Te -2.02 -1.15 -1.96", "Te -3.56 2.00 1.82", "Te -3.51 2.07 -1.75", "Mo 1.90 -3.19 -0.10"], "top_of_the_path": ["Ga 1.50 1.61 3.91", "Te 1.87 -1.05 1.90", "Te 1.64 -0.94 -1.55", "Mo -1.82 3.15 -0.06", "Te 0.01 1.86 1.50", "Te 0.01 2.11 -1.81", "Te -1.75 5.11 1.80", "Te -1.77 5.16 -1.85", "Mo 3.66 -0.10 0.02", "Te 5.36 -1.05 1.87", "Te 5.34 -1.06 -1.84", "Mo 1.78 3.24 -0.05", "Te 3.52 2.03 1.71", "Te 3.53 2.01 -1.76", "Te 1.76 5.14 1.84", "Te 1.78 5.18 -1.89", "Mo -1.84 -3.16 0.04", "Te -0.01 -4.09 1.84", "Te 0.01 -4.06 -1.75", "Mo -3.64 0.00 -0.02", "Te -1.79 -1.05 1.71", "Te -1.74 -1.01 -1.66", "Te -3.53 2.04 1.77", "Te -3.55 2.04 -1.83", "Mo 1.81 -3.11 0.07"]}, "run_times": ["relaxation with r²SCAN+rVV10 in our DFT code (3 atoms): 9 s on 8 vCPUs (AMD EPYC).", "starting structures, relaxed by the learned potential PET-MAD-S 1.6 (62 atoms): 40 s on 4 vCPUs (AMD EPYC).", "r²SCAN+rVV10 relaxations in our DFT code, with searches for lower electronic states, 28 runs (62 to 63 atoms): 270 to 1,319 s each on 16 vCPUs (AMD EPYC, Intel Xeon).", "a search for resting places and paths, by the learned potential PET-MAD-S 1.6 (63 atoms): 193 s on 8 vCPUs (Intel Xeon).", "r²SCAN+rVV10 climbing elastic band in our DFT code, with a search for lower electronic states at its top, 3 runs (63 atoms): 2,316 to 6,781 s each on 16 vCPUs (AMD EPYC, Intel Xeon).", "single points in our DFT code, with searches for lower electronic states, by r²SCAN+rVV10, rev-vdW-DF2, RPBE, 6 runs (1 to 63 atoms): 396 to 4,007 s each on 16 vCPUs (AMD EPYC, Intel Xeon, Intel Xeon Platinum 8488C).", "HSE06+rVV10 single point in our DFT code, started from r²SCAN+rVV10's, with searches for lower electronic states, 3 runs (63 atoms): 100 to 202 s each on one H100.", "single points in our DFT code, with searches for lower electronic states, by r²SCAN+rVV10 (62 atoms): 897 s on 16 vCPUs (AMD EPYC).", "HSE06+rVV10 single point in our DFT code, started from r²SCAN+rVV10's, with searches for lower electronic states, 2 runs (1 to 62 atoms): 32 to 86 s each on one H200.", "r²SCAN+rVV10 relaxation of the solid metal in our DFT code (4 atoms): 25 s on 8 vCPUs (AMD EPYC)."]}